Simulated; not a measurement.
{"formula": "YScO3", "space_group": "Ibca", "property": "surface energy and band edges", "of": {"face": "(1 1 1)", "termination": "O, with 2 O at 0.12 Å beneath it as cut"}, "method": {"name": "r²SCAN on a slab, with HSE06 for the band edges that are marked so", "program": "dft", "known_error": "In our tests on ten faces, ionisation energies were on average 0.4 eV off in HSE06 and 0.8 in r²SCAN, and up to 1.1 and 1.7 too low (MgO), and seven faces' affinities 0.3 and 0.4 eV off on average, and up to 0.9 and 1.2; the surface energy is untested."}, "notes": ["The band edges are the crystal's own, and leave out the face's states in the gap.", "The cut breaks 6.6 Sc–O (2.10 to 2.21 Å) and 6.6 Y–O (2.20 to 2.29 Å) bonds per nm², for the two new faces together.", "The slab is bare and stoichiometric. A learned potential (PET-OMat) chose its cut and starting positions, from which r²SCAN relaxed it, with its middle held. A reconstruction may have been missed.", "The remaining notes are on the crystal's structure and ground state.", "The gap in r²SCAN is typically 20 to 30% too narrow, by our tests."], "caution": "The crystal's structure or ground state is in some doubt; see the notes after the results.", "values": {"surface_energy_J_per_m2": 1.04, "ionisation_energy_eV": 6.25, "electron_affinity_eV": 1.71, "ionisation_energy_hse06_eV": 6.96, "electron_affinity_hse06_eV": 1.34, "gap_at_face_eV": 3.87, "filled_surface_states_above_valence_top_eV": 0.39, "empty_surface_states_below_conduction_bottom_eV": 0.28, "tensile_surface_stress_averaged_over_directions_N_per_m": 0.9, "outer_atoms_move_out_from_slab_middle_A": {"O": -0.09}}, "structure": {"cell": {"a": 10.187, "b": 10.213, "c": 10.293}, "sites": [["Y", "8d", 0.25, 0.0322, 0], ["Y", "8e", 0, 0.25, 0.0361], ["Sc", "8b", 0.25, 0.25, 0.25], ["Sc", "8c", 0.4626, 0, 0.25], ["O", "16f", 0.1098, 0.1505, 0.8744], ["O", "16f", 0.1163, 0.1082, 0.1616], ["O", "16f", 0.1577, 0.1224, 0.6182]], "relaxed_in": "r²SCAN", "starting_structure": "an ordered model of a disordered alloy, made by putting other elements into a structure from the Materials Project or the Crystallography Open Database and relaxing it with the learned potential PET-OMat", "slab": {"atoms": 240, "thickness_A": 17.7, "surface_cell": {"a": 14.42, "b": 14.48, "gamma": 60.2}}}, "ground_state": {"method": "r²SCAN", "program": "dft", "energy_above_hull_meV_per_atom": 38, "magnetic_order": "none"}, "notes_on_the_results": {"notes": ["The remaining notes are on the crystal's structure and ground state.", "Another structure of this formula, one from the Materials Project in space group Pnma, lies 23 meV per atom below the crystal."]}, "run_times": {"this_property": ["The learned potential PET-OMat, first guess at the structure, which DFT may not use (40 atoms): 9 s on 4 vCPUs (Intel Xeon).", "The learned potential PET-OMat, screening and relaxations of candidate slabs, 4 runs: from 70 s (at most 128 atoms, 1 face) to 5.5 min (at most 200 atoms, 4 faces) on 16 vCPUs, summing to 12 min.", "r²SCAN relaxation in a fixed cell (160 atoms, 4 k-points, cell with vacuum, 6 steps): 8 s on one H100 GPU.", "r²SCAN relaxation in a fixed cell, 5 runs (4 k-points, cell with vacuum): from 33 s (80 atoms, 6 steps) to 3.9 min (240 atoms, 4 steps) on 16 vCPUs (AMD EPYC), summing to 7.0 min.", "r²SCAN single point (160 atoms, 4 k-points, cell with vacuum): 5 s on one H100 GPU.", "r²SCAN single point, 3 runs (40 atoms, 36 k-points): 26 to 82 s each on 4 vCPUs, summing to 2.2 min.", "r²SCAN single point, 10 runs (cell with vacuum): from 21 s (80 atoms, 4 k-points) to 2.6 min (240 atoms, 4 k-points) on 16 vCPUs (AMD EPYC), summing to 11 min.", "r²SCAN single point with band energies, 3 runs (cell with vacuum): from 3.4 min (120 atoms, 9 k-points, bands at 20 k-points) to 6.4 min (240 atoms, 4 k-points, bands at 14 k-points) on 16 vCPUs (AMD EPYC), summing to 13 min.", "r²SCAN single point with band energies (40 atoms, 16 k-points, bands at 1 k-point): 17 s on 4 vCPUs (AMD EPYC).", "HSE06 single point with band energies (40 atoms, 16 k-points, bands at 2 k-points): 53 s on 16 vCPUs (AMD EPYC).", "HSE06 single point (160 atoms, 1 k-point, cell with vacuum): 31 min on 32 vCPUs (Intel Xeon).", "HSE06 single point, 2 runs (80 atoms, 4 k-points, cell with vacuum): 45 min each on 16 vCPUs (AMD EPYC).", "Together these used 52 vCPU-hours and 13 s of an H100.", "These runs were for 3 cuts of its faces together."]}}